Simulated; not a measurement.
{"formula": "K2SrAsS4", "space_group": "P1", "property": "spin–orbit splittings at the band edges", "method": {"name": "r²SCAN with spin–orbit coupling", "program": "dft", "known_error": "In our tests on 11 semiconductors with no atom heavier than tellurium, r²SCAN's split-off energies were typically 5% under the measured ones (in Carrier and Wei, arXiv:cond-mat/0403409), while its gaps are usually too narrow, and its spin splittings have had only one test against measurement (Sakano et al., arXiv:1205.3005)."}, "notes": ["The bands, and so the gap, were made self-consistent with spin–orbit coupling, with no atom moved.", "Coordinates of k are in the reciprocal axes of the conventional cell.", "The remaining notes are on the crystal's structure and ground state.", "The gap in r²SCAN+rVV10 is typically 20 to 30% too narrow, by our tests."], "structure": {"cell": {"a": 7.612, "b": 8.163, "c": 8.206, "alpha": 66.73, "beta": 75.2, "gamma": 78.68}, "sites": [["K", "1a", 0, 0, 0], ["K", "1a", 0.0045, 0.9433, 0.4921], ["K", "1a", 0.0486, 0.4836, 0.112], ["K", "1a", 0.5125, 0.9298, 0.4786], ["Sr", "1a", 0.553, 0.4146, 0.4417], ["Sr", "1a", 0.5738, 0.3945, 0.9225], ["As", "1a", 0.0651, 0.3877, 0.683], ["As", "1a", 0.5111, 0.922, 0.9941], ["S", "1a", 0.2129, 0.2773, 0.4688], ["S", "1a", 0.2567, 0.5722, 0.6788], ["S", "1a", 0.3167, 0.0921, 0.1192], ["S", "1a", 0.3724, 0.7626, 0.9169], ["S", "1a", 0.6841, 0.0996, 0.7572], ["S", "1a", 0.6891, 0.7548, 0.1777], ["S", "1a", 0.7611, 0.2308, 0.2142], ["S", "1a", 0.8308, 0.576, 0.5643]], "relaxed_in": "r²SCAN+rVV10", "starting_structure": "a calculated one from the Alexandria database"}, "values": {"r²SCAN_gap_without_the_coupling_eV": 1.97, "r²SCAN_gap_with_the_coupling_eV": 1.96, "valence_top_at": "near k = (0.33, 0.04, −0.13)", "conduction_bottom_at": "near k = (0.12, 0.29, −0.29)", "valence_spin_splitting_meV": 10, "conduction_spin_splitting_meV": 5}, "ground_state": {"method": "r²SCAN+rVV10", "program": "dft", "energy_above_hull_meV_per_atom": 73, "magnetic_order": "none"}, "notes_on_the_results": {"notes": ["Without the coupling, neither edge is a threefold level that lies clear of the other bands, so no split-off energy is given.", "Spins at the valence edge: the band's two branches lie 10 meV apart. The edge lies 0.176 Å⁻¹ from the zone-boundary point k = (0.5, 0, 0), where time reversal makes them meet, and 11 meV higher than the band there. That is more than the splitting, so the edge has been moved by something else, and no linear coefficient describes it.", "Spins at the conduction edge: the band's two branches lie 5.2 meV apart. The edge is a valley away from the k-points at which time reversal makes them meet, so it has no linear coefficient."]}, "run_times": {"this_property": ["r²SCAN single point (16 atoms, 3×3×3 k-mesh): 32 s on 4 vCPUs (Intel Xeon).", "r²SCAN single point (16 atoms, 100 k-points): 37 s on 16 vCPUs (Intel Xeon).", "r²SCAN single point with band energies, 3 runs (16 atoms, 3×3×3 k-mesh): from 24 s (bands at 90 k-points) to 31 s (bands at 100 k-points) on 16 vCPUs (Intel Xeon), summing to 86 s.", "r²SCAN+SOC single point with band energies (16 atoms, 3×3×3 k-mesh, with a search for the band edges over many further k-points): 3.1 min on 16 vCPUs (Intel Xeon).", "Together these used 85 vCPU-minutes."]}}